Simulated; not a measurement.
{"formula": "Zn2TeSe", "space_group": "Cm", "property": "point defect", "of": {"defect": "interstitial H"}, "method": {"name": "HSE06 supercell at one k-point, with the atoms held where r²SCAN+rVV10 left them after a search in PBEsol, and corrected for its size", "program": "VASP 6.6.1, with our DFT code for the band gap and the permittivities, and pydefect 0.10.1 for the correction", "known_error": "Hydrogen's levels were 0.09 eV from measured ones on average in eight semiconductors."}, "notes": ["Charges from +1 to −1 were calculated, in a supercell of 48 atoms whose images lie 11.0 Å apart. There, at one mean-value k-point, away from Γ, VASP relaxed 13 defect structures with PBEsol, and then, with r²SCAN+rVV10, the best at each charge that the defect held. A relaxation stops, often at its first step in the second functional, once it is predicted to gain under 4 meV more in the first or 8 meV in the second, and that gain is counted. One that runs out of steps may have up to 50 meV left. The size correction (after Kumagai and Oba) uses a static permittivity of 9.9 to 10.1 by axis.", "Only its likeliest places were calculated, so a lower one may have been missed. Only the nearest neighbours are listed, so longer bonds may be left out.", "The remaining notes are on the crystal's structure and ground state.", "The gap in r²SCAN+rVV10 is typically 20 to 30% too narrow, by our tests.", "With spin–orbit coupling a gap in r²SCAN+rVV10 is usually too narrow, so it needn't be nearer the real one than the gap without."], "caution": "Some of these results are doubtful; see the notes after them.", "values": {"host_band_gap_eV": 2.1, "stable_charges": [1, -1], "transition_levels": [{"charges": "+1/-1", "above_valence_band_eV": 1.18, "below_conduction_band_eV": 0.93}]}, "structure": {"cell": {"a": 13.736, "b": 4.154, "c": 7.17, "beta": 100.22}, "sites": [["Zn", "2a", 0, 0, 0], ["Zn", "2a", 0.2363, 0, 0.7482], ["Zn", "2a", 0.4827, 0, 0.4668], ["Zn", "2a", 0.7463, 0, 0.2215], ["Te", "2a", 0.4301, 0, 0.8009], ["Te", "2a", 0.6761, 0, 0.54], ["Se", "2a", 0.1819, 0, 0.0543], ["Se", "2a", 0.9276, 0, 0.2906]], "relaxed_in": "r²SCAN+rVV10", "starting_structure": "a calculated one from the Alexandria database"}, "ground_state": {"method": "r²SCAN+rVV10", "program": "our DFT code", "energy_above_hull_meV_per_atom": 18, "magnetic_order": "none"}, "notes_on_the_results": {"notes": ["VASP then ran HSE06 on three of the defect's structures and on the perfect cell, with the atoms held. Those are the states that were stable in r²SCAN or might become so, and the hybrid hasn't tested any other charge. The valence-band top is the perfect cell's highest level, moved by r²SCAN's step from its k-point to the true top, and the gap of 2.1 eV is HSE06's by our DFT code. These values leave out spin–orbit coupling, which narrows the ground state's gap by 0.17 eV.", "As the Fermi level rises through the gap, the defect's charge goes from +1 to −1. (+1/−1) lies 1.18 eV above the valence-band top and 0.93 eV below the conduction-band bottom. It takes more than one electron at once (negative U), and there the charge 0 lies 0.52 eV higher.", "Counting from the valence-band top, the study from r²SCAN+rVV10's energies, in the same gap, has (+1/−1) at 1.06 eV.", "At a charge of +1, it has 1 Te at 1.75 Å and 1 Zn at 1.91 Å. At a charge of −1, it has 2 Zn at 1.74 to 1.81 Å.", "Another form of this crystal is 4 meV per atom lower, so this one may be unstable to a distortion that this supercell can't hold."]}, "run_times": {"this_property": ["Our DFT code, r²SCAN single point, 2 runs (8 atoms): 9 s (60 k-points) and 20 s (192 k-points) on 4 vCPUs (AMD EPYC).", "Our DFT code, r²SCAN single point with band energies, 4 runs (8 atoms): from 11 s (60 k-points, bands at 15 k-points) to 27 s (60 k-points, bands at 108 k-points) on 4 vCPUs (AMD EPYC), summing to 63 s.", "Our DFT code, HSE06 single point with band energies (8 atoms, 64 k-points, bands at 1 k-point): 72 s on 16 vCPUs (AMD EPYC).", "Our DFT code, r²SCAN DFPT Γ-point phonons, permittivity and Born charges with their ground state (8 atoms, 80 k-points, 480-point k-mesh for the density and further k-points of its own for the field's response): 2.2 min on 16 vCPUs (AMD EPYC).", "pydefect, finite-size charge corrections, 21 runs: 2 to 3 s each on 4 vCPUs, summing to 44 s.", "Its runs, timed or not, include those on the perfect crystal, and the semilocal search for the defect's structures."]}}